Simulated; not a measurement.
{"formula": "CsLiHfSe3", "space_group": "P2_1/m", "property": "electric field gradients and quadrupole couplings", "method": {"name": "r²SCAN+rVV10", "program": "dft", "known_error": "In our tests on 74 crystals, 83 quadrupole couplings of various elements lay typically 10% from the measured ones, and within 25% four times in five, though small ones can be far off."}, "notes": ["The gradients are for atoms at rest. Vzz is the tensor's principal value of largest size. A coupling is the size of eQVzz/h, for the isotope's tabulated quadrupole moment Q (Stone, IAEA, INDC(NDS)-0833, 2021). A site's number counts its element's sites in the structure's order.", "Spin–orbit coupling is left out, which can move the gradients at and beside Hf. In our tests it moved some heavy elements' by next to nothing, and Bi's in Bi₂Se₃ by over half.", "The remaining notes are on the crystal's structure and ground state.", "The gap in r²SCAN+rVV10 is typically 20 to 30% too narrow, by our tests.", "With spin–orbit coupling a gap in r²SCAN+rVV10 is usually too narrow, so it needn't be nearer the real one than the gap without."], "caution": "Some of these results are doubtful; see the notes after them.", "values": {"sites": {"Cs": {"Vzz_1e21_V_per_m2": -7.52, "asymmetry": 0.84, "isotope": "133Cs", "quadrupole_coupling_size_MHz": 0.624, "highest_NQR_line_MHz": 0.123}, "Li": {"Vzz_1e21_V_per_m2": 0.023, "asymmetry": 0.54, "Vzz_axis": "at 84° to its shortest bond (to Se)", "isotope": "7Li", "quadrupole_coupling_size_MHz": 0.022, "highest_NQR_line_MHz": 0.012}, "Hf": {"Vzz_1e21_V_per_m2": -9.83, "asymmetry": 0.34, "isotope": "177Hf", "quadrupole_coupling_size_MHz": 801, "highest_NQR_line_MHz": 170}, "Se1": {"Vzz_1e21_V_per_m2": 4.49, "asymmetry": 0.66}, "Se2": {"Vzz_1e21_V_per_m2": 3.93, "asymmetry": 0.79}, "Se3": {"Vzz_1e21_V_per_m2": -3.75, "asymmetry": 0.72}}}, "structure": {"cell": {"a": 9.231, "b": 3.969, "c": 9.953, "beta": 112.6}, "sites": [["Cs", "2e", 0.2296, 0.25, 0.2663], ["Li", "2e", 0.075, 0.25, 0.6032], ["Hf", "2e", 0.68, 0.25, 0.1532], ["Se", "2e", 0.1348, 0.25, 0.8706], ["Se", "2e", 0.5259, 0.25, 0.8569], ["Se", "2e", 0.7829, 0.25, 0.4337]], "relaxed_in": "r²SCAN+rVV10", "starting_structure": "a calculated one from the Open Quantum Materials Database"}, "ground_state": {"method": "r²SCAN+rVV10", "program": "dft", "energy_above_hull_meV_per_atom": 1, "magnetic_order": "none"}, "notes_on_the_results": {"notes": ["Where the asymmetry is near 1, Vzz's sign and axis say little."]}, "run_times": {"this_property": ["r²SCAN+rVV10 single point with electric field gradients (12 atoms, 120 k-points): 22 s on 16 vCPUs (Intel Xeon)."]}}